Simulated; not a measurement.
{"formula": "Sb2Te3", "space_group": "R-3m", "property": "the gap in a hybrid made for molecules, with unscreened exchange at long range", "method": {"name": "a long-range corrected hybrid, starting from the crystal as relaxed in r²SCAN+rVV10", "program": "dft", "settings": {"hybrid": "LC-wPBE"}, "run_in": "LC-ωPBE", "as_run": ["The DFT code calculated the crystal as relaxed in r²SCAN+rVV10, with no atom moved, in LC-ωPBE, which has no exact exchange at short range and 100% at long range, on PBE."], "in_general": "CAM-B3LYP (Yanai et al., 2004) and LC-ωPBE (Vydrov and Scuseria, 2006) lack a crystal's screening. Spin–orbit coupling and zero-point motion are left out. Allowing for those, in our tests CAM-B3LYP's gaps were 1 to 3 eV too wide in semiconductors and main-group oxides, and LC-ωPBE's 4 to 5, reaching 5 and 7 with partly filled d shells. CAM-B3LYP was within about 1 eV in alkali halides and alkaline-earth fluorides. The DFT code gives the levels and the moments. Our own scripts find the band edges, taking levels between the k-mesh's points from a like hybrid of shorter range.", "caveats": ["Spin–orbit coupling, which is left out, may narrow this gap. In our tests on 257 tellurides, pooled over methods from PBE and r²SCAN to hybrids and G₀W₀, it took 0.2 eV off the gap in the median, and up to 0.6."]}, "notes": ["The DFT code calculated the crystal as relaxed in r²SCAN+rVV10, with no atom moved, in LC-ωPBE, which has no exact exchange at short range and 100% at long range, on PBE."], "values": {"band_gap_by_LC-ωPBE_in_eV": 3.56}, "structure": {"cell": {"a": 4.284, "c": 31}, "sites": [["Sb", "6c", 0, 0, 0.3971], ["Te", "3a", 0, 0, 0], ["Te", "6c", 0, 0, 0.2148]], "relaxed_in": "r²SCAN+rVV10", "starting_structure": "a measured one from the Crystallography Open Database"}, "notes_on_the_results": {"notes": ["Band gap (LC-ωPBE): 3.56 eV, direct, at Γ. Spin–orbit coupling, which is left out, may narrow this gap. In our tests on 257 tellurides, pooled over methods from PBE and r²SCAN to hybrids and G₀W₀, it took 0.2 eV off the gap in the median, and up to 0.6. r²SCAN+rVV10's own gap is 0.29 eV, and direct."]}, "run_times": {"this_calculation": ["LC-ωPBE single point (5 atoms, 100 k-points): 2.3 min on 16 vCPUs (Intel Xeon).", "The DFT code, double-range-separated hybrid single point with band energies (5 atoms, 100 k-points, bands at 8 k-points): 84 s on 16 vCPUs (AMD EPYC).", "Together these used 59 vCPU-minutes."]}}